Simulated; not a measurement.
{"formula": "MgCl2·H2O", "space_group": "Pnma", "property": "band gap", "method": {"name": "HSE06, without phonons or spin–orbit coupling, but for the values that name the coupling", "program": "dft"}, "structure": {"cell": {"a": 8.827, "b": 3.61, "c": 11.238}, "sites": [["Mg", "4c", 0.1839, 0.25, 0.0216], ["O", "4c", 0.3357, 0.25, 0.1531], ["H", "4c", 0.3106, 0.25, 0.2373], ["H", "4c", 0.4452, 0.25, 0.1447], ["Cl", "4c", 0.1873, 0.25, 0.4098], ["Cl", "4c", 0.4672, 0.25, 0.627]], "relaxed_in": "r²SCAN+rVV10", "starting_structure": "a measured one from the Crystallography Open Database"}, "values": {"band_gap_eV": 7.07, "gap_type": "direct", "valence_top_at": "Γ", "conduction_bottom_at": "Γ", "least_direct_gap_eV": 7.07, "band_gap_with_spin_orbit_eV": 7.04}, "ground_state": {"method": "r²SCAN+rVV10", "program": "dft", "energy_above_hull_meV_per_atom": 0, "band_gap_eV": 6.31, "magnetic_order": "none"}, "notes_on_the_results": {"notes": ["The gap with spin–orbit coupling is HSE06's, less the 0.03 eV that the coupling takes from the gap in r²SCAN on this structure."], "on_the_method": {"known_error": "In our tests on 19 crystals other than halides to which it gave over 6 eV, HSE06 missed the measured gap, mostly an edge of absorption, by 0.65 eV on average, and was usually too narrow."}}, "run_times": {"this_property": ["HSE06 single point with band energies (24 atoms, 20 k-points, bands at 7 k-points): 31 s on 16 vCPUs (AMD EPYC).", "r²SCAN single point (24 atoms, 32 k-points): 13 s on 4 vCPUs (AMD EPYC).", "r²SCAN single point (24 atoms, 120 k-points): 10 s on 16 vCPUs (AMD EPYC).", "r²SCAN single point with band energies (24 atoms, 32 k-points, bands at 52 k-points): 8 s on 16 vCPUs (AMD EPYC).", "r²SCAN single point with band energies (24 atoms, 32 k-points, bands at 15 k-points): 9 s on 4 vCPUs (AMD EPYC).", "r²SCAN+SOC single point with band energies (24 atoms, 32 k-points, with a search for the band edges over many further k-points): 15 s on 16 vCPUs (AMD EPYC).", "Together these used 19 vCPU-minutes.", "Of these, the runs added for a study of the band edges with spin–orbit coupling (methods run: r²SCAN, r²SCAN+SOC) used 10 vCPU-minutes.", "A calculation may also rest on runs that weren't added for it."]}}